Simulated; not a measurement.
{"formula": "Pd4Au3Ga", "space_group": "I4/mmm", "property": "Bader charges", "method": {"name": "r²SCAN, with Bader's analysis of the density", "program": "our DFT code", "known_error": "In our tests on over 100 crystals, our DFT code's and VASP's mean charges of an element differed by 0.01 e in the median, and by about 0.3 e at most, in perchlorates, where our DFT code's match a calculation with all the electrons."}, "notes": ["Sites are numbered by element in the order of the structure's list, and are given only where an element's atoms differ by 0.05 e or more.", "A Bader charge is not an oxidation state: in a salt it's usually smaller, and in an alloy it also counts how the atoms share the space.", "Our own script averages the atoms' charges, and gives any maximum of the density on a bond between two like atoms of a non-metal or metalloid to those atoms.", "Electrons between the atoms, as in an electride, count as an atom's unless the density has a maximum there.", "The values leave out spin–orbit coupling."], "values": {"mean_charges_e": {"Pd": -0.06, "Au": -0.17, "Ga": 0.74}, "charges_of_unlike_sites_e": {"Au1": -0.25, "Au2": -0.12}, "mean_basin_volumes_Å3": {"Pd": 15.4, "Au": 17.5, "Ga": 12.0}}, "structure": {"cell": {"a": 4.171, "c": 14.504}, "sites": [["Pd", "8g", 0, 0.5, 0.1184], ["Au", "2a", 0, 0, 0], ["Au", "4e", 0, 0, 0.2492], ["Ga", "2b", 0, 0, 0.5]], "relaxed_in": "r²SCAN", "starting_structure": "a calculated one from the Alexandria database"}, "ground_state": {"method": "r²SCAN", "program": "our DFT code", "energy_above_hull_meV_per_atom": 15, "magnetic_order": "none"}, "run_times": {"this_property": ["Our DFT code, r²SCAN single point with Bader charges (8 atoms, 800 k-points): 12 s on 4 vCPUs (AMD EPYC)."]}}